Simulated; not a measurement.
{"formula": "BaGa2Si2O8", "space_group": "C2/c", "property": "point defect", "of": {"defect": "Tb on Ba's site"}, "method": {"name": "HSE06 supercell at one k-point, with the atoms held where r²SCAN left them after a search in PBEsol, and corrected for its size, with the 4f electrons of Tb held in the core, as many as Tb³⁺ has", "program": "VASP 6.6.1, with our DFT code for the band gap and the permittivities, and pydefect 0.10.1 for the correction", "known_error": "This sort of defect wasn't checked systematically, but donors' levels deeper than 0.1 eV were 0.3 eV from measured ones on average, and anion vacancies' 0.5 eV; any level at which the 4f shell of Tb gains or loses an electron is missing, and so is any charge that needs one."}, "notes": ["Charges from +1 to −1 were calculated, in a supercell of 104 atoms whose images lie 12.0 Å apart. There, at one mean-value k-point, away from Γ, VASP relaxed eleven defect structures with PBEsol, and then, with r²SCAN, the best at each charge that the defect held. A relaxation stops, often at its first step in the second functional, once it is predicted to gain under 4 meV more in the first or 8 meV in the second, and that gain is counted. One that runs out of steps may have up to 50 meV left. The size correction (after Kumagai and Oba) uses a static permittivity of 6.3 to 9.7 by axis.", "The 4f electrons of Tb are held in the core, so any band edge, level or trapping that they would bring is left out.", "This Tb has its usual valence at a charge of +1, so at −1 the last electrons may be trapped on the host's atoms beside it. Only the nearest neighbours are listed, so longer bonds may be left out.", "The remaining notes are on the crystal's structure and ground state.", "A real form can lie above another if it is made at high pressure or temperature. DFT can also misrank two forms, as r²SCAN puts rutile above anatase, and hcp Co above bcc.", "The gap in r²SCAN is typically 20 to 30% too narrow, by our tests."], "caution": "Some of these results are doubtful; see the notes after them.", "structure": {"cell": {"a": 13.497, "b": 13.243, "c": 8.75, "beta": 100.86}, "sites": [["Ba", "8f", 0.1861, 0.2499, 0.2157], ["Ga", "8f", 0.0762, 0.1239, 0.534], ["Ga", "8f", 0.1301, 0.434, 0.886], ["Si", "8f", 0.0766, 0.3621, 0.5204], ["Si", "8f", 0.1444, 0.0706, 0.9046], ["O", "8f", 0.0447, 0.3676, 0.9917], ["O", "8f", 0.0604, 0.1172, 0.9967], ["O", "8f", 0.1072, 0.2496, 0.4689], ["O", "8f", 0.1159, 0.4308, 0.3894], ["O", "8f", 0.1353, 0.051, 0.3984], ["O", "8f", 0.1376, 0.3838, 0.6951], ["O", "8f", 0.1425, 0.1187, 0.7341], ["O", "8f", 0.2499, 0.1159, 0.0043]], "relaxed_in": "r²SCAN", "starting_structure": "a measured one from the Crystallography Open Database"}, "values": {"host_band_gap_eV": 6.0, "stable_charges": null, "transition_levels": [{"charges": "+1/-1", "above_valence_band_eV": null, "below_conduction_band_eV": null}]}, "ground_state": {"method": "r²SCAN", "program": "our DFT code", "energy_above_hull_meV_per_atom": 10, "magnetic_order": "none"}, "notes_on_the_results": {"notes": ["VASP then ran HSE06 on three of the defect's structures and on the perfect cell, with the atoms held. Those are the states that were stable in r²SCAN or might become so, and the hybrid hasn't tested any other charge. The valence-band top is the perfect cell's highest level, moved by r²SCAN's step from its k-point to the true top, and the gap of 6.0 eV is HSE06's by our DFT code.", "As the Fermi level rises through the gap, the defect's charge seems to go from +1 to −1. (+1/−1) isn't settled: at a charge of 0, the study in r²SCAN, with self-interaction taken out, traps its electron, and the hybrid binds it less than that study does, and by under 0.6 eV if at all, on a structure from that study. Whatever that state's energy, the charges +1 and −1 cross 5.04 eV above the valence-band top and 0.95 eV below the conduction-band bottom, so the donor level is at least that deep. The charge of −1 may not be stable at all, since the state at a charge of 0 may lie lower.", "Counting from the valence-band top, the study from r²SCAN's energies, in the same gap, has (+1/0) at 4.57 eV; (0/−1) unsettled at 5.28 eV. That study's energy at a charge of 0 isn't plain r²SCAN's, whose self-interaction tends to spread a carrier. The trapped electron's energy is taken from its orbital, as calculated in the same structure without that carrier. Not all of that study's levels are settled.", "At a charge of +1, it has 8 O at 2.31 to 3.06 Å, where Ba had 8 O at 2.63 to 3.08 Å, and lies 0.4 Å off the site. At a charge of −1, it has 7 O at 2.16 to 2.74 Å, where Ba had 8 O at 2.63 to 3.08 Å (of which 1 O is now 3.76 Å away), and lies 0.7 Å off the site, and one Ga atom has moved 0.8 Å away from the defect's site.", "With self-interaction taken out, the study in r²SCAN traps an electron 1.43 eV from the conduction-band bottom, at a charge of 0. Methods can differ by half an eV or more on such a carrier, even on one structure.", "These further numbers aren't settled. A state at a charge of 0 isn't counted, since a carrier is bound less than in r²SCAN with its self-interaction taken out. If it is counted, then by HSE06's own states, at +1, 0 and −1, the metastable (+1/0) lies 0.59 eV below the conduction-band bottom.", "HSE06 often makes so wide a gap too narrow, by a few tenths of an eV or, in the widest, by over 2 eV, so levels may lie further from one edge or both than is given, and one just inside the true gap may be missed.", "The remaining notes are on the crystal's structure and ground state.", "The crystal lies 10 meV per atom above another structure of this formula, one built by analogy with a form of BaAl₂Si₂O₈, in space group P2_1/c."]}, "run_times": {"this_property": ["Our DFT code, r²SCAN single point (52 atoms, 18 k-points): 15 s on 16 vCPUs (AMD EPYC).", "Our DFT code, HSE06 single point (52 atoms, 8 k-points): 4.4 min on 32 vCPUs (AMD EPYC).", "Our DFT code, r²SCAN single point with band energies (52 atoms, 30 k-points, bands at 4 k-points): 23 s on 16 vCPUs (AMD EPYC).", "Our DFT code, r²SCAN DFPT Γ-point phonons, permittivity and Born charges with their ground state (52 atoms, 18 k-points, further k-points of its own for the field's response): 5.2 min on 16 vCPUs (Intel Xeon).", "pydefect, finite-size charge corrections, 20 runs: 2 to 3 s each on 4 vCPUs, summing to 45 s.", "Its runs, timed or not, include those on the perfect crystal, and the semilocal search for the defect's structures."]}}